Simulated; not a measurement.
{"formula": "AcFePuO6", "space_group": "P312", "property": "magnetic ordering temperature, exchange couplings and magnons", "method": {"name": "r²SCAN+U (U = 2.5 eV on Fe and 1 eV on Pu) fit to collinear orders' energies, with a classical Monte Carlo", "program": "The DFT code and UppASD 6.0.2", "known_error": "On oxides and fluorides with a U it was mostly too low, and came within a quarter of the measured ordering temperature for 7 of 9 in our first test but only 1 of 11 in a second, where it gave 0.1 to 2 times the measured one, and it was far too high for a ferromagnetic iodide."}, "notes": ["These values belong to the calculated collinear order, which may well not be the real one, and another order would have others.", "The couplings are from the energies of collinear orders, with the relaxed crystal held. 14 runs were made, in cells of up to 18 atoms. The k-meshes have 36 to 81 points.", "The Curie–Weiss temperature is much rougher than an ordering temperature, and can have the wrong sign where couplings compete.", "With a U the couplings and magnons may still be too strong. Classical spins order too low, which can hide that in the temperature.", "The remaining notes are on the crystal's structure and ground state.", "In our tests on oxides, the gap in r²SCAN with a U missed measured ones by 0.5 eV on average, and was about as often too wide as too narrow.", "With spin–orbit coupling a gap in r²SCAN+U is usually too narrow, so it needn't be nearer the real one than the gap without.", "r²SCAN+U can choose the wrong magnetic order, or give one to a crystal that really has none."], "caution": "Some of these results are doubtful; see the notes after them.", "structure": {"cell": {"a": 5.39, "c": 5.408}, "sites": [["Fe", "1a", 0, 0, 0], ["Ac", "1d", "1/3", "2/3", 0.5], ["Pu", "1e", "2/3", "1/3", 0], ["O", "6l", 0.3294, 0.0341, 0.7907]], "relaxed_in": "r²SCAN+U (U = 2.5 eV on Fe and 1 eV on Pu)", "starting_structure": "a calculated one from the Alexandria database"}, "values": {"curie_temperature_K": null}, "ground_state": {"method": "r²SCAN+U", "program": "dft", "energy_above_hull_meV_per_atom": 104, "magnetic_order": "ferromagnetic", "kind_of_order_is_decided_in_this_method": false}, "notes_on_the_results": {"notes": ["Because of the f moments of Pu, none of the figures below is given as a value.", "They are fitted to E = −Σ J e·e over pairs of unit vectors, so a positive J favours parallel spins. There are 7 couplings, out to 6.2 Å, which take in those of longer bonds. Of the couplings, 4 are too small to tell from none, and taken as none. The fit misses the energies by 0.24 meV per spin, where those energies span 6.4 meV per spin. So large a misfit could hide weak couplings that matter, so the results are rough. The spins are Fe 5.0 and Pu 2.0 μB, by the orders' net moments. Spin–orbit coupling is left out, and the functional describes the f moments of Pu badly, so what follows may be far from the truth.", "The chief couplings in meV, each with the first atom's number of such neighbours: Fe–Pu +1.66 (3 at 3.11 Å); Pu–Pu +1.48 (6 at 5.39 Å); Fe–Fe −0.42 (2 at 5.41 Å).", "All of one atom's couplings add up to: Fe +4.14, Pu +13.8 meV.", "Cooled in UppASD, the model ends in another collinear order, 0.42 meV per spin below this order. That gain is 8.6% of the cooled state's energy. In that state the Fe–Fe pairs at 5.41 Å that are parallel in this order have a mean cosine of −1.00. The gain is under twice what the fit misses its own energies by, so it doesn't show which state is really lower.", "In a classical Monte Carlo (UppASD) the cooled state orders at 27 K, against 44 K in mean field. That state isn't the collinear order that was calculated. The Curie–Weiss temperature is +15 K for these classical spins.", "With the same couplings, quantum spins that all had one S would have mean-field and Curie–Weiss temperatures (S + 1)/S times as large as these classical ones. But the model's moments differ in size, and if the real spins do too, no such factor holds.", "The remaining notes are on the crystal's structure and ground state.", "The ground state's moments on plutonium are the spins alone, without the orbital moments that spin–orbit coupling brings. The real moments on plutonium, and their order, may be quite different, or they may vanish.", "The magnetic order is undecided, since the lowest states are too close to rank with confidence.", "The gap depends on the order: in r²SCAN+U and on the same k-points, another state, with opposed spins and no net moment, has a gap that is 0.13 eV wider."]}, "run_times": {"this_property": ["r²SCAN+U single point, 14 runs (spin-polarised): from 42 s (9 atoms, 81 k-points) to 2.9 min (18 atoms, 36 k-points) on 4 vCPUs (Intel Xeon), summing to 28 min.", "UppASD, classical Heisenberg Monte Carlo temperature scan with the model's ground state (2 spins and 7 couplings per cell, supercells of some thousands of spins): 29 s on 16 vCPUs (AMD EPYC).", "Together these used 2.0 vCPU-hours."]}}